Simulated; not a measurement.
{"formula": "TiFe2Pt8", "space_group": "C2/m", "property": "magnetic ground state among collinear orders", "method": {"name": "r²SCAN", "program": "dft", "known_error": "On metals of V to Ni other than oxides and halides in our tests, it told rightly whether a magnet has a net moment or is an antiferromagnet in 82 of 96, made strong magnets' net moments 14% too large on average, and gave moments to 13 of 22 that have no magnetic order. Its competing phases and elements may have used any of our builds. Put on one zero, their energies agreed within 0.13 meV per atom in nine of ten, but about one magnetic run in fifty ended in another state."}, "notes": ["The moments are spins alone, and a site's is that within a sphere whose radius is about 0.4 of its atom's shortest bond.", "A label such as Pt1 counts that element's sites, in the structure's order.", "The values with spin–orbit coupling rest on a further run, with no atom moved and the spins started along c. All the others leave it out.", "Moments that are too large can reverse the polarisation's sign, as they do in iron.", "r²SCAN puts the magnetic metals Cr, Fe and Co too low in energy beside many of their compounds, so one that has been made can seem unstable, most of all where that element is among its competing phases.", "In our tests r²SCAN made most magnetic metals' net moments too large, a few by over half. A weak moment can be several times too large, and even a large one may not be real."], "caution": "Some of these results are doubtful; see the notes after them.", "values": {"magnetic_order": "ferromagnetic", "kind_of_order_is_decided_in_this_method": true, "net_moment_μB_per_formula_unit": 7.8, "magnetisation_T": 0.56, "site_moments_μB": {"Ti": -0.23, "Fe": 3.42, "Pt1": 0.26, "Pt2": 0.2, "Pt3": 0.19, "Pt4": 0.13}, "spin_polarisation_at_fermi_level_percent": -11, "with_spin_orbit": {"sizes_of_spin_moments_μB": {"Ti": 0.19, "Fe": 3.41, "Pt": {"from": 0.12, "to": 0.25}}, "net_spin_moment_μB_per_formula_unit": 7.77}, "without_it_on_the_same_k_points": {"sizes_of_spin_moments_μB": {"Ti": 0.21, "Fe": 3.42, "Pt": {"from": 0.13, "to": 0.26}}, "net_spin_moment_μB_per_formula_unit": 7.85}, "list_of_orders": [{"order": "parallel spins", "energy_meV_per_magnetic_atom": 0}, {"order": "spins opposed in none of the Fe–Fe pairs at 2.92 Å, none at 4.69 Å and half at 5.94 Å", "energy_meV_per_magnetic_atom": 16.6}, {"order": "spins opposed in none of the Fe–Fe pairs at 2.92 Å, none at 4.69 Å and all at 5.94 Å", "energy_meV_per_magnetic_atom": 35}, {"order": "spins opposed in none of the Fe–Fe pairs at 2.92 Å, all at 4.69 Å and none at 5.94 Å", "energy_meV_per_magnetic_atom": 36}, {"order": "spins opposed in all of the Fe–Fe pairs at 2.92 Å, none at 4.69 Å and none at 5.94 Å", "energy_meV_per_magnetic_atom": 57}]}, "structure": {"cell": {"a": 13.936, "b": 3.928, "c": 6.225, "beta": 107}, "sites": [["Ti", "2a", 0, 0, 0], ["Fe", "4i", 0.2771, 0, 0.3547], ["Pt", "4i", 0.1015, 0, 0.4524], ["Pt", "4i", 0.1814, 0, 0.9183], ["Pt", "4i", 0.3611, 0, 0.8121], ["Pt", "4i", 0.4553, 0, 0.2732]], "relaxed_in": "r²SCAN", "starting_structure": "a calculated one from the Alexandria database"}, "ground_state": {"method": "r²SCAN", "program": "dft", "energy_above_hull_meV_per_atom": 66}, "notes_on_the_results": {"notes": ["By their coarse meshes of k-points, the list's energies can be several meV off.", "The polarisation is averaged over about 0.1 eV, and is negative since it favours the minority spin.", "This is the lowest state found from 14 collinear starts. The list's distances and energies, per Fe, are from rougher runs with fewer k-points, on the structure relaxed from parallel spins. With the two compared states relaxed and with the full k-points, the best other state of short period (spins opposed in none of the pairs at 2.92 Å, none at 4.69 Å and all at 5.94 Å) lies 31 meV per Fe higher. An order that turns over less often, as with two layers up and two down, or unevenly, as with one spin in four, lies closer to parallel spins, at +14.6 meV per Fe with the full k-points, but isn't counted as the best other state. The list leaves out further states, from +74 up."]}}